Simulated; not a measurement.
{"formula": "CdZn4Se5", "space_group": "I-4m2", "property": "point defect", "of": {"defect": "Al on Zn's site", "site": ["Zn", "4e", 0, 0, 0.3944]}, "method": {"name": "HSE06 supercell at one k-point, with the atoms held where r²SCAN left them after a search in PBEsol, and corrected for its size", "program": "VASP 6.6.1, with our DFT code for the band gap and the permittivities, and pydefect 0.10.1 for the correction", "known_error": "Twenty donors' levels were 0.13 eV from measured ones on average, but the eight deeper than 0.1 eV were 0.3 off and the worst 1.2."}, "notes": ["Charges from +1 to −1 were calculated, in a supercell of 90 atoms whose images lie 12.2 Å apart. There, at one mean-value k-point, away from Γ, VASP relaxed eleven defect structures with PBEsol, and then, with r²SCAN, the best at each charge that the defect held. A relaxation stops, often at its first step in the second functional, once it is predicted to gain under 4 meV more in the first or 8 meV in the second, and that gain is counted. One that runs out of steps may have up to 50 meV left. The size correction (after Kumagai and Oba) uses a static permittivity of 9.6 to 9.8 by axis. Of two sites it is on the one that is lowest at a charge of +1, by 0.02 eV in PBEsol. Its other charges were started only there, and on another site its levels may differ.", "Only the nearest neighbours are listed, so longer bonds may be left out.", "A shallow level's depth isn't the hybrid's own, since the model takes its mass and permittivity from the study in r²SCAN.", "The remaining notes are on the crystal's structure and ground state.", "The gap in r²SCAN is typically 20 to 30% too narrow, by our tests."], "caution": "Some of these results are doubtful; see the notes after them.", "structure": {"cell": {"a": 4.057, "c": 28.986}, "sites": [["Cd", "2a", 0, 0, 0], ["Zn", "4e", 0, 0, 0.2019], ["Zn", "4e", 0, 0, 0.3944], ["Se", "2c", 0, 0.5, 0.25], ["Se", "4f", 0, 0.5, 0.0578], ["Se", "4f", 0, 0.5, 0.6537]], "relaxed_in": "r²SCAN", "starting_structure": "a calculated one from the Materials Project"}, "values": {"host_band_gap_eV": 2.11, "stable_charges": [1, 0], "transition_levels": [{"charges": "+1/0", "above_valence_band_eV": 2.09, "below_conduction_band_eV": 0.02, "kind": "shallow donor"}]}, "ground_state": {"method": "r²SCAN", "program": "our DFT code", "energy_above_hull_meV_per_atom": 9, "magnetic_order": "none"}, "notes_on_the_results": {"notes": ["VASP then ran HSE06 on two of the defect's structures and on the perfect cell, with the atoms held. Those are the states that were stable in r²SCAN or might become so, and the hybrid hasn't tested any other charge. The valence-band top is the perfect cell's highest level, moved by r²SCAN's step from its k-point to the true top, and the gap of 2.1 eV is HSE06's by our DFT code.", "As the Fermi level rises through the gap, the defect's charge goes from +1 to 0. (+1/0) is shallow: no deeper state of its electron was found, and a hydrogen-like model with a calculated band mass of 0.13 free-electron masses binds it by roughly 0.019 eV. No negative state was found to be stable in the gap.", "Counting from the valence-band top, the study from r²SCAN's energies, in the same gap, has (+1/0) shallow, about 0.019 eV from the conduction-band bottom by a hydrogen-like model.", "At a charge of +1, it has 4 Se at 2.41 Å, where Zn had 4 Se at 2.46 Å.", "In HSE06 some of the charge is in a band at a charge of 0, so that state is left out.", "At a charge of −1 the extra electrons spread widely from each of the search's usual starting structures that settled in PBEsol, whose conduction band lies too low. So three distorted starting structures were relaxed again at a k-point where that band lies 0.95 eV higher. The lowest structure that kept those electrons localised was relaxed in r²SCAN at the usual k-point, and kept them there too.", "These further numbers aren't settled. A state at a charge of 0 isn't counted, since some of the charge is in a band. If it is counted, then by HSE06's own states, at +1 and 0, (+1/0) lies 0.58 eV inside the conduction band. The energy of so spread an electron depends on the cell. At its one k-point, the perfect crystal's lowest empty level lies 0.82 eV above the conduction-band bottom, and the electron gains up to 0.06 eV by exchange with itself.", "The remaining notes are on the crystal's structure and ground state.", "Learned potentials relaxed some other structures of this formula and put them higher, and DFT didn't calculate them, so one may still be lower."]}, "run_times": {"this_property": ["Our DFT code, r²SCAN single point (10 atoms, 49 k-points): 10 s on 4 vCPUs (AMD EPYC).", "Our DFT code, HSE06 single point with band energies (10 atoms, 49 k-points, bands at 1 k-point): 58 s on 16 vCPUs (AMD EPYC).", "Our DFT code, r²SCAN single point with band energies (10 atoms, 81 k-points, bands at 4 k-points): 14 s on 4 vCPUs (AMD EPYC).", "Our DFT code, r²SCAN DFPT Γ-point phonons, permittivity and Born charges with their ground state (10 atoms, 81 k-points, 200-point k-mesh for the density and further k-points of its own for the field's response): 99 s on 16 vCPUs (AMD EPYC).", "pydefect, finite-size charge corrections, 12 runs: 2 to 3 s each on 4 vCPUs, summing to 28 s.", "Its runs, timed or not, include those on the perfect crystal, and the semilocal search for the defect's structures."]}}